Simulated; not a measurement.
{"material": "amorphous SiO₂/largely crystalline HfO₂ with an oxide layer of 50% Ce and 50% In", "family": "dipole layers between amorphous silica and largely crystalline hafnia", "design": {"dopant": "Ce", "codopant": "In", "share": 50}, "added_cations_1e14_per_cm2": {"Ce": 3.63, "In": 3.63}, "method": "Learned potentials made this structure. NEP89 quenched the two films, and PET-MAD relaxed them, and then, with every mass set to 25 u, melted the middle of the stack at 5000 K, held it at 3200 K for 4.5 ps, cooled it to 1400 K in 9 ps and then to 100 K, and relaxed it. r²SCAN at 500 eV (PAW, Γ point, dipole correction) then relaxed it for up to 12 steps, towards 0.12 eV/Å. Atoms tagged 0 stayed where the potentials put them, and those tagged 2 moved as one body. The undoped stacks' and crystalline oxides' values were calculated beforehand in the DFT code, with the same PAW files. A threshold shift is the vacuum step of a blank, which is the same stack with a layer of HfO₂, less this stack's.", "check_against_measurements": "This method missed its check: for six elements, differences between mean shifts were 0.32 V off, where 0.25 was allowed and predicting no change gives 0.44. That supports a large change's direction, and not its size. The other quantities are unchecked. No measured shift was compared for Ce. No measured shift was compared for In.", "limits": "There is no silicon channel, gate metal or fixed charge, and the layer was put at the interface by hand. The potentials have no explicit long-range electrostatics. PET-MAD's energies favour large dipoles more than r²SCAN's do, so it probably exaggerates differences between layers. The slab's free faces can set its gap. The melt's height is fixed by an assumed volume for each oxide, which the added thickness mostly repeats.", "note": "This is one small glass. Its step scatters from glass to glass by 0.6 to 1.2 V, depending on the layer, so only the mean of many is a prediction. A state's shares are as the DFT code divides it among the atoms, and another division would give other shares.", "zero_of_the_shifts": "The blank only adds HfO₂ to HfO₂, which should shift nothing, yet its vacuum step lies 0.26 ± 0.05 V from that of the stack with no layer, for an unknown cause. So the zero of these shifts is unsure by about that much, and those from the blank were mostly more negative than the measured ones.", "threshold_shift_of_all_cells_V": {"mean": -0.339, "standard_error": 0.061, "cells": 121, "mean_from_the_stack_with_no_layer": -0.083}, "r2SCAN": {"vacuum_step_hafnia_less_silica_eV": -1.592, "slab_gap_eV": 1.907, "highest_filled_state_shares": {"O": 0.85, "Si": 0.01, "Hf": 0.01, "Ce": 0.12, "In": 0.01}, "lowest_empty_state_shares": {"O": 0.02, "Si": 0.0, "Hf": 0.0, "Ce": 0.98, "In": 0.0}, "threshold_shift_V": 0.676, "largest_force_left_eV_per_angstrom": 0.136, "dopants": {"Ce": {"effective_coordination_number": 3.95, "oxygen_bond_angstrom": 2.154, "share_of_its_oxygens_on_Si": 0.65, "share_of_its_oxygens_on_Hf": 0.29}, "In": {"effective_coordination_number": 5.1, "oxygen_bond_angstrom": 2.161, "share_of_its_oxygens_on_Si": 0.3, "share_of_its_oxygens_on_Hf": 0.65}}, "Si_O_Si_bridges": 40, "oxygens_on_one_Si": 16, "O_O_bonds": 0}, "structure_from_the_learned_potentials": {"cell_angstrom": [10.5, 10.5, 30.0], "elements": "O O O O O O O O O O Si O O Si O Si O Si Si Si O O Si O Si Si O O O O O O O O O Si Si Si Si O O O O Si Si Si Si O O O O O O Si O Si Si Si O Si Si O O O Si O O O O O O O O O Hf O O Hf O O O O Hf Hf O Hf Hf O O O O O O O Hf Hf Hf O O O Hf O O O O Hf O O O O O Hf Hf O O O O Hf O O O Hf Hf O O Hf Hf O O O Hf O Hf O O Hf Hf O Hf O Hf O O O O O O Ce Ce O In In O O O Ce O O O In O O Ce O In O", "tags": "1111110101100110011011001100011111101000000011001010110101000101010000002122121222221111211211111221122111122212122222112121221122222111112122111111111111111111111111", "positions_angstrom": [[10.041, 5.426, 14.039], [2.415, 6.553, 12.858], [10.012, 10.414, 11.281], [1.788, 0.172, 9.892], [10.0, 3.842, 10.672], [7.546, 6.538, 13.548], [4.453, 9.65, 7.122], [0.983, 2.008, 11.817], [8.537, 1.467, 6.673], [9.321, 6.206, 11.53], [3.14, 5.369, 12.054], [7.376, 3.233, 5.36], [0.946, 4.693, 7.362], [7.982, 4.204, 17.478], [5.768, 0.059, 10.908], [6.876, 3.673, 9.283], [5.668, 2.308, 6.885], [9.321, 1.026, 15.266], [1.009, 3.29, 10.793], [7.638, 4.477, 6.401], [7.554, 4.672, 10.341], [6.948, 2.118, 9.786], [7.037, 1.801, 6.145], [3.736, 7.984, 9.18], [3.702, 3.009, 13.781], [0.196, 10.35, 9.8], [4.227, 7.091, 6.774], [0.634, 2.072, 6.953], [2.06, 8.692, 7.255], [4.905, 7.195, 14.021], [7.656, 5.118, 18.831], [4.082, 5.922, 10.833], [9.94, 0.86, 13.78], [2.023, 4.384, 11.382], [9.322, 8.081, 13.383], [10.15, 5.696, 7.385], [7.736, 8.194, 13.782], [1.544, 3.213, 7.691], [5.978, 0.838, 9.532], [6.539, 0.26, 5.768], [0.088, 8.867, 9.087], [5.784, 6.479, 8.75], [7.687, 3.846, 7.899], [4.573, 2.698, 8.011], [5.641, 9.18, 11.776], [4.824, 7.021, 9.938], [0.469, 8.68, 7.505], [9.09, 5.178, 6.26], [5.842, 7.881, 10.868], [5.279, 3.87, 8.925], [9.365, 10.227, 16.265], [10.352, 9.984, 6.73], [4.732, 2.52, 18.778], [0.352, 0.595, 12.503], [9.738, 0.863, 8.86], [9.206, 6.423, 13.134], [5.798, 6.813, 7.143], [9.118, 5.152, 10.336], [4.536, 1.378, 8.967], [9.944, 0.983, 7.259], [3.575, 8.362, 7.592], [6.806, 9.248, 12.928], [6.461, 5.6, 6.314], [7.832, 2.615, 18.025], [6.073, 9.755, 6.984], [2.753, 10.329, 17.504], [9.519, 5.755, 8.879], [6.605, 8.215, 6.832], [3.15, 3.108, 7.35], [6.627, 10.364, 8.4], [1.504, 2.949, 9.279], [10.481, 7.232, 6.988], [4.573, 1.448, 22.823], [9.94, 8.184, 20.724], [1.071, 8.169, 24.212], [1.068, 9.423, 22.629], [9.692, 0.134, 21.057], [6.32, 5.584, 23.112], [1.291, 8.212, 18.984], [1.073, 6.698, 22.825], [6.319, 4.21, 24.582], [8.067, 9.425, 22.63], [9.82, 5.586, 23.112], [4.572, 2.917, 24.214], [4.228, 7.908, 19.223], [10.082, 2.162, 18.212], [7.965, 8.92, 17.272], [9.755, 5.428, 20.89], [8.07, 6.7, 22.822], [8.048, 7.673, 19.176], [4.33, 9.843, 15.24], [1.074, 4.172, 22.632], [0.444, 0.375, 18.764], [6.369, 0.154, 20.934], [1.244, 4.092, 20.399], [0.851, 9.656, 20.443], [4.516, 9.289, 17.208], [2.822, 1.77, 24.64], [2.82, 4.211, 24.591], [4.031, 1.739, 12.786], [8.114, 4.068, 20.566], [9.816, 1.771, 24.64], [2.822, 7.021, 24.64], [6.301, 5.358, 20.976], [9.773, 2.973, 20.076], [6.127, 6.721, 19.352], [1.369, 2.952, 18.419], [6.32, 9.461, 24.588], [8.071, 1.453, 22.814], [4.571, 6.7, 22.821], [2.775, 10.325, 20.855], [9.818, 0.335, 23.113], [4.559, 3.944, 20.389], [6.319, 7.019, 24.639], [9.82, 7.021, 24.638], [4.577, 9.424, 22.627], [4.568, 4.172, 22.631], [2.82, 0.335, 23.112], [1.159, 5.598, 19.071], [3.798, 7.48, 16.511], [1.07, 1.448, 22.829], [4.652, 9.346, 20.57], [4.572, 8.169, 24.212], [7.947, 10.313, 18.84], [2.821, 9.462, 24.581], [8.07, 2.919, 24.208], [6.386, 1.338, 19.051], [2.822, 2.758, 20.529], [8.071, 4.177, 22.626], [6.325, 1.768, 24.637], [8.07, 8.17, 24.213], [9.819, 4.213, 24.584], [6.323, 0.332, 23.112], [2.89, 5.215, 21.015], [4.628, 5.329, 18.868], [10.106, 6.913, 19.2], [8.088, 9.235, 20.576], [6.221, 0.054, 16.898], [1.07, 2.921, 24.216], [9.594, 4.282, 17.33], [2.821, 5.583, 23.117], [9.816, 9.462, 24.585], [9.726, 7.894, 17.412], [4.795, 2.733, 14.978], [7.039, 4.763, 16.32], [1.371, 8.62, 15.371], [4.134, 9.323, 12.31], [2.828, 8.307, 14.103], [5.781, 0.843, 14.827], [7.794, 1.472, 14.991], [2.878, 6.447, 18.166], [3.034, 0.465, 11.498], [6.53, 2.807, 20.492], [2.017, 5.43, 16.471], [6.208, 7.775, 17.479], [5.729, 6.322, 15.496], [2.2, 3.137, 14.381], [4.062, 4.439, 13.042], [1.646, 10.22, 12.892], [0.806, 9.422, 17.139], [7.368, 8.443, 15.319], [6.268, 8.11, 20.823], [0.773, 4.283, 15.53], [4.828, 10.476, 18.961], [2.9, 1.446, 18.83], [10.24, 2.082, 16.112]]}, "structure_after_r2SCAN": {"cell_angstrom": [10.5, 10.5, 30.0], "elements": "O O O O O O O O O O Si O O Si O Si O Si Si Si O O Si O Si Si O O O O O O O O O Si Si Si Si O O O O Si Si Si Si O O O O O O Si O Si Si Si O Si Si O O O Si O O O O O O O O O Hf O O Hf O O O O Hf Hf O Hf Hf O O O O O O O Hf Hf Hf O O O Hf O O O O Hf O O O O O Hf Hf O O O O Hf O O O Hf Hf O O Hf Hf O O O Hf O Hf O O Hf Hf O Hf O Hf O O O O O O Ce Ce O In In O O O Ce O O O In O O Ce O In O", "tags": "1111110101100110011011001100011111101000000011001010110101000101010000002122121222221111211211111221122111122212122222112121221122222111112122111111111111111111111111", "positions_angstrom": [[9.874, 5.532, 14.009], [2.176, 6.82, 12.578], [9.933, 10.433, 11.242], [1.738, 0.185, 9.844], [9.911, 3.852, 10.621], [7.349, 6.503, 13.298], [4.453, 9.65, 7.122], [0.894, 2.078, 11.734], [8.537, 1.467, 6.673], [9.311, 6.266, 11.473], [2.95, 5.549, 11.994], [7.376, 3.233, 5.36], [0.946, 4.693, 7.362], [7.469, 4.618, 17.24], [5.845, 0.1, 10.935], [6.876, 3.673, 9.283], [5.668, 2.308, 6.885], [8.85, 1.306, 14.985], [0.932, 3.368, 10.737], [7.638, 4.477, 6.401], [7.506, 4.708, 10.334], [6.951, 2.122, 9.778], [7.037, 1.801, 6.145], [3.736, 7.984, 9.18], [3.35, 3.216, 13.779], [0.158, 10.345, 9.783], [4.227, 7.091, 6.774], [0.634, 2.072, 6.953], [2.06, 8.692, 7.255], [4.546, 7.451, 13.974], [7.158, 5.616, 18.537], [4.038, 5.912, 10.82], [9.71, 1.103, 13.634], [1.906, 4.483, 11.337], [9.068, 8.118, 13.394], [10.15, 5.696, 7.385], [7.465, 8.089, 13.758], [1.544, 3.213, 7.691], [5.978, 0.838, 9.532], [6.539, 0.26, 5.768], [0.088, 8.867, 9.087], [5.784, 6.479, 8.75], [7.687, 3.846, 7.899], [4.573, 2.698, 8.011], [5.508, 9.238, 11.766], [4.8, 7.008, 9.932], [0.469, 8.68, 7.505], [9.09, 5.178, 6.26], [5.728, 7.916, 10.904], [5.279, 3.87, 8.925], [8.788, 10.474, 15.927], [10.352, 9.984, 6.73], [4.132, 2.939, 18.612], [0.181, 0.734, 12.438], [9.738, 0.863, 8.86], [9.022, 6.478, 13.05], [5.798, 6.813, 7.143], [9.066, 5.188, 10.318], [4.536, 1.378, 8.967], [9.944, 0.983, 7.259], [3.575, 8.362, 7.592], [6.587, 9.254, 12.996], [6.461, 5.6, 6.314], [7.27, 3.066, 17.873], [6.073, 9.755, 6.984], [2.229, 10.745, 17.278], [9.519, 5.755, 8.879], [6.605, 8.215, 6.832], [3.15, 3.108, 7.35], [6.627, 10.364, 8.4], [1.504, 2.949, 9.279], [10.481, 7.232, 6.988], [3.986, 2.04, 22.538], [9.335, 8.742, 20.49], [0.484, 8.761, 23.927], [0.482, 10.015, 22.344], [9.129, 0.709, 20.761], [5.733, 6.176, 22.827], [0.777, 8.634, 18.85], [0.486, 7.289, 22.54], [5.732, 4.802, 24.297], [7.48, 10.017, 22.344], [9.234, 6.178, 22.827], [3.986, 3.509, 23.929], [3.637, 8.33, 19.108], [9.434, 2.517, 18.014], [7.393, 9.26, 16.998], [9.169, 5.974, 20.637], [7.484, 7.292, 22.537], [7.476, 8.178, 18.93], [3.71, 10.24, 14.954], [0.487, 4.764, 22.347], [-0.133, 0.751, 18.463], [5.777, 0.744, 20.687], [0.638, 4.594, 20.122], [0.282, 10.155, 20.184], [3.997, 9.72, 16.863], [2.236, 2.362, 24.355], [2.234, 4.803, 24.306], [3.768, 2.06, 12.656], [7.555, 4.607, 20.3], [9.229, 2.363, 24.354], [2.236, 7.613, 24.355], [5.756, 5.908, 20.718], [9.217, 3.497, 19.844], [5.552, 7.258, 19.16], [0.746, 3.333, 18.101], [5.733, 10.053, 24.302], [7.484, 2.045, 22.529], [3.984, 7.292, 22.536], [2.221, 10.914, 20.512], [9.232, 0.927, 22.828], [3.965, 4.462, 20.134], [5.733, 7.611, 24.354], [9.234, 7.613, 24.353], [3.99, 10.016, 22.342], [3.981, 4.764, 22.346], [2.234, 0.927, 22.827], [0.512, 6.012, 18.701], [3.179, 7.935, 16.339], [0.483, 2.04, 22.544], [4.076, 9.886, 20.265], [3.986, 8.761, 23.927], [7.367, 10.849, 18.551], [2.234, 10.054, 24.296], [7.484, 3.511, 23.923], [5.84, 1.877, 18.919], [2.206, 3.311, 20.246], [7.484, 4.769, 22.341], [5.738, 2.36, 24.352], [7.483, 8.762, 23.928], [9.232, 4.805, 24.298], [5.736, 0.924, 22.826], [2.291, 5.79, 20.687], [4.134, 5.783, 18.588], [9.539, 7.416, 19.001], [7.527, 9.791, 20.29], [5.852, 0.105, 16.31], [0.484, 3.513, 23.931], [9.065, 4.598, 17.054], [2.235, 6.175, 22.832], [9.229, 10.054, 24.3], [9.245, 8.325, 17.231], [4.436, 2.827, 14.934], [6.485, 5.007, 16.062], [0.871, 8.843, 15.179], [4.013, 9.569, 12.25], [2.401, 8.541, 13.951], [5.385, 1.007, 14.349], [7.379, 1.77, 14.54], [2.322, 6.9, 18.03], [2.883, 0.66, 11.431], [5.933, 3.384, 20.292], [2.006, 5.576, 16.306], [5.567, 8.159, 17.286], [5.022, 6.511, 15.546], [1.84, 3.244, 14.345], [3.722, 4.715, 13.193], [1.492, 10.403, 12.863], [0.3, 9.799, 16.863], [7.044, 8.156, 15.295], [5.716, 8.707, 20.573], [0.516, 4.474, 15.585], [4.466, 10.868, 18.573], [2.296, 1.902, 18.553], [9.674, 2.338, 15.949]]}, "run_times": ["melt and quench of 2 cells with the learned potential PET-MAD, 64 runs (166 atoms): 2,064 to 6,425 s each on 4 vCPUs (AMD EPYC, Intel Xeon).", "r²SCAN relaxation, 127 runs (166 atoms): 439 to 4,465 s each on 16 vCPUs (AMD EPYC, Intel Xeon).", "HSE06 single point, 4 runs (166 atoms): 802 to 1,595 s each on 16 vCPUs (AMD EPYC, Intel Xeon).", "r²SCAN relaxation, with no result as it passed its time limit: 21,604 s on 16 vCPUs (AMD EPYC)."]}